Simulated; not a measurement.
{"formula": "CuZn2WO6", "space_group": "P2_1/c", "property": "electric field gradients and quadrupole couplings", "method": {"name": "r²SCAN+U (U = 3 eV on Cu and 3 eV on W)", "program": "dft", "known_error": "In our tests on 74 crystals, none a known magnet or with a U, 83 quadrupole couplings lay typically 10% from the measured ones, but small ones can be far off, and in four salts with nearly degenerate d orbitals Fe's Mössbauer splittings were mostly 1.6 to 3 times too large."}, "notes": ["The gradients are for atoms at rest. Vzz is the tensor's principal value of largest size. A coupling is the size of eQVzz/h, for the isotope's tabulated quadrupole moment Q (Stone, IAEA, INDC(NDS)-0833, 2021). A site's number counts its element's sites in the structure's order.", "Spin–orbit coupling is left out, which can move the gradients at and beside W. In our tests it moved some heavy elements' by next to nothing, and Bi's in Bi₂Se₃ by over half.", "We haven't compared a gradient at W with measurement, so the known error doesn't cover it.", "The gradients are those of the magnetic state, whose order, uneven filling of the orbitals or slight distortion can give a site a gradient or an asymmetry that the structure's symmetry forbids. Where it makes a site's atoms differ, the largest is given. An NQR line leaves out the hyperfine field of that order, which would split it.", "The remaining notes are on the crystal's structure and ground state.", "In our tests on ten oxides and oxychlorides of divalent Cu, the gap in r²SCAN with a U missed measured ones by 0.4 eV on average, and was from 1.0 too narrow to 0.4 too wide.", "r²SCAN+U can choose the wrong magnetic order, or give one to a crystal that really has none."], "caution": "Some of these results are doubtful; see the notes after them.", "structure": {"cell": {"a": 4.993, "b": 5.082, "c": 9.76, "beta": 121.46}, "sites": [["Cu", "2a", 0, 0, 0], ["Zn", "4e", 0.2287, 0.0267, 0.7352], ["W", "2d", 0.5, 0, 0.5], ["O", "4e", 0.2226, 0.699, 0.3989], ["O", "4e", 0.1345, 0.187, 0.4545], ["O", "4e", 0.4319, 0.115, 0.2964]], "relaxed_in": "r²SCAN+U (U = 3 eV on Cu and 3 eV on W)", "starting_structure": "a calculated one from the Alexandria database"}, "values": {"sites": {"Cu": {"Vzz_1e21_V_per_m2": -13.1, "asymmetry": 0.1, "Vzz_axis": "at 90° to its shortest bond (to O)", "isotope": "63Cu", "quadrupole_coupling_size_MHz": 69.4, "highest_NQR_line_MHz": 34.8}, "Zn": {"Vzz_1e21_V_per_m2": -4.02, "asymmetry": 0.7, "isotope": "67Zn", "quadrupole_coupling_size_MHz": 11.9, "highest_NQR_line_MHz": 3.3}, "W": {"Vzz_1e21_V_per_m2": 16.7, "asymmetry": 0.27}, "O1": {"Vzz_1e21_V_per_m2": -3.52, "asymmetry": 0.24, "isotope": "17O", "quadrupole_coupling_size_MHz": 2.18, "highest_NQR_line_MHz": 0.647}, "O2": {"Vzz_1e21_V_per_m2": -4.23, "asymmetry": 0.9, "isotope": "17O", "quadrupole_coupling_size_MHz": 2.62, "highest_NQR_line_MHz": 0.703}, "O3": {"Vzz_1e21_V_per_m2": -2.96, "asymmetry": 0.93, "isotope": "17O", "quadrupole_coupling_size_MHz": 1.83, "highest_NQR_line_MHz": 0.491}}}, "ground_state": {"method": "r²SCAN+U", "program": "dft", "energy_above_hull_meV_per_atom": 95, "magnetic_order": "antiferromagnetic"}, "notes_on_the_results": {"notes": ["Among the atoms of Cu, Vzz lies along 2 different directions.", "By Löwdin's projections, Cu's d orbitals hold 9.26 electrons, and dxy + dx²−y² − (dxz + dyz)/2 − dz² is −0.64, with z along the axis of Vzz. These counts move charge from anions to cations, so they compare only between sites with like neighbours, and to about 0.03 electron. A positive imbalance makes Vzz more positive, but uneven p orbitals, which aren't counted, often outweigh it.", "Where the asymmetry is near 1, Vzz's sign and axis say little.", "The remaining notes are on the crystal's structure and ground state.", "Another structure of this formula, one from the Materials Project in space group P1, lies 17 meV per atom below the crystal.", "The electrons with a U may settle in several states, and this is the lowest that a search found in this cell."]}, "run_times": {"this_property": ["r²SCAN+U single point with electric field gradients (40 atoms, 96 k-points, spin-polarised): 97 s on 16 vCPUs (Intel Xeon).", "r²SCAN+U single point (40 atoms, 96 k-points, spin-polarised): 2.0 min on 16 vCPUs (Intel Xeon).", "Together these used 57 vCPU-minutes."]}}